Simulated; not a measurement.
{"formula": "Ca7Ni4Sn13", "space_group": "P4/m", "property": "surface energy and work function", "of": {"face": "(1 1 0)", "terminations": ["Ca3Sn, with Sn at 0.91 Å beneath it as cut", "Sn, with Ni at 0.32 Å beneath it as cut"]}, "method": {"name": "r²SCAN on a slab", "program": "dft", "known_error": "In our r²SCAN tests, work functions were 0.2 eV too low on average and up to 0.7 (37 faces of 16 crystals), and five elements' mean surface energies within 21% of measurement; compounds' are untested."}, "notes": ["The slab has no spin, so any moment that Ni would take up at the face is left out.", "The surface stress is rough: in our test on one face of a metal, it went from 0.8 to 1.9 N/m with the mesh and the thickness.", "The cut breaks 20.6 Ca–Sn (3.18 to 3.49 Å), 5.5 Ca–Ni (3.36 to 3.42 Å), 5.5 Sn–Sn (3.22 to 3.26 Å), 2.8 Ca–Ca (3.72 Å) and 2.8 Ni–Sn (2.61 Å) bonds per nm², for the two new faces together.", "The slab's two sides differ, so its energy and stress are their means, and any pair of numbers is in the order of the terminations.", "The slab is bare and stoichiometric. A learned potential (PET-OMat) chose its cut and starting positions, from which r²SCAN relaxed it, with its middle held. A reconstruction may have been missed, and no other thickness was tried.", "The values leave out spin–orbit coupling."], "structure": {"cell": {"a": 11.209, "c": 4.586}, "sites": [["Ca", "1a", 0, 0, 0], ["Ca", "2f", 0, 0.5, 0.5], ["Ca", "4k", 0.3299, 0.3386, 0.5], ["Ni", "4j", 0.1194, 0.7255, 0], ["Sn", "1c", 0.5, 0.5, 0], ["Sn", "4j", 0.1104, 0.2844, 0], ["Sn", "4j", 0.2134, 0.5192, 0], ["Sn", "4k", 0.076, 0.8091, 0.5]], "relaxed_in": "r²SCAN", "starting_structure": "a measured one from the Crystallography Open Database", "slab": {"atoms": 48, "thickness_A": 15.9, "surface_cell": {"a": 4.59, "b": 15.85, "gamma": 90.0}}}, "values": {"mean_surface_energy_J_per_m2": 0.8, "work_function_eV": [2.46, 4.36], "mean_tensile_surface_stress_averaged_over_directions_N_per_m": 0.7, "outer_atoms_move_out_from_slab_middle_A": [{"Ca": {"least": -0.19, "greatest": -0.03}, "Sn": -0.23}, {"Sn": -0.22}]}, "ground_state": {"method": "r²SCAN", "program": "dft", "energy_above_hull_meV_per_atom": 1, "magnetic_order": "none"}, "notes_on_the_results": {"notes": ["Another cut of this face gives 0.78 J/m²."]}, "run_times": {"this_property": ["The learned potential PET-OMat, first guess at the structure, which DFT may not use (24 atoms): 12 s on 4 vCPUs (AMD EPYC).", "The learned potential PET-OMat, screening and relaxations of candidate slabs, 3 runs (at most 112 atoms): from 2.1 min (1 face) to 5.9 min (13 faces) on 16 vCPUs (AMD EPYC), summing to 11 min.", "r²SCAN relaxation in a fixed cell, 6 runs (cell with vacuum): from 61 s (24 atoms, 32 k-points, 5 steps) to 4.5 min (96 atoms, 9 k-points, 6 steps) on 16 vCPUs (AMD EPYC), summing to 19 min.", "r²SCAN single point, 11 runs: from 55 s (24 atoms, 60 k-points, cell with vacuum) to 4.2 min (96 atoms, 20 k-points, cell with vacuum) on 16 vCPUs (AMD EPYC), summing to 24 min.", "Together these used 14 vCPU-hours.", "These runs were for 6 cuts of its faces together."]}}